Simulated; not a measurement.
{"formula": "RbEu3F10", "space_group": "Fm-3m", "property": "Bader charges", "method": {"name": "r²SCAN, with Bader's analysis of the density", "program": "our DFT code", "known_error": "In our tests on over 100 crystals, our DFT code's and VASP's mean charges of an element differed by 0.01 e in the median, and by about 0.3 e at most, in perchlorates, where our DFT code's match a calculation with all the electrons."}, "notes": ["A Bader charge is not an oxidation state: in a salt it's usually smaller, and in an alloy it also counts how the atoms share the space.", "Our own script averages the atoms' charges, and gives any maximum of the density on a bond between two like atoms of a non-metal or metalloid to those atoms.", "The remaining notes are on the crystal's structure and ground state.", "r²SCAN puts Eu's filled 4f levels too high, which narrows the gap of a compound of divalent Eu or closes it, and its volume can be 5% too small. It also binds trivalent Eu too weakly, by about 0.6 eV for each Eu atom beyond its usual error, in our test against measurement.", "Beside the open 4f shell of trivalent Ce, Eu or Yb, the gap in r²SCAN usually opens at the 4f levels, and was 4 to 8 times too narrow in our tests on five oxides.", "r²SCAN can choose the wrong magnetic order, or give one to a crystal that really has none."], "caution": "The crystal's structure or ground state is in some doubt; see the notes after the results.", "structure": {"cell": {"a": 11.85}, "sites": [["Rb", "8c", 0.25, 0.25, 0.25], ["Eu", "24e", 0.2601, 0, 0], ["F", "32f", 0.3886, 0.3886, 0.3886], ["F", "48h", 0, 0.1652, 0.1652]], "relaxed_in": "r²SCAN", "starting_structure": "a measured one from the Crystallography Open Database"}, "values": {"mean_charges_e": {"Rb": 0.92, "Eu": 2.33, "F": -0.79}, "mean_basin_volumes_Å3": {"Rb": 24.4, "Eu": 14.2, "F": 14.0}}, "ground_state": {"method": "r²SCAN", "program": "our DFT code", "energy_above_hull_meV_per_atom": 0, "magnetic_order": "ferromagnetic", "kind_of_order_is_decided_in_this_method": false}, "notes_on_the_results": {"notes": ["The remaining notes are on the crystal's structure and ground state.", "Its Eu has a moment of about 6 μB, which marks it as trivalent, or nearly so. The real trivalent ion has no moment in its ground state, since its orbital moment, which is left out here, cancels its spin. r²SCAN also puts its one empty majority-spin 4f level at or just above the Fermi level, which closes any real gap or makes it far too narrow.", "The magnetic order is undecided, since the lowest states are too close to rank with confidence."]}, "run_times": {"this_property": ["Our DFT code, r²SCAN single point with Bader charges (28 atoms, 128 k-points, spin-polarised): 29 s on 16 vCPUs (AMD EPYC)."]}}